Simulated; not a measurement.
{"material": "amorphous Ge₄₁Sb₂₃Se₃₆", "family": "infrared chalcogenide glasses", "design": {"base": "Ge", "second": "Se", "second_percent": 36, "third": "Sb", "third_percent": 23, "fourth": null, "fourth_percent": 0}, "nominal_atomic_percent": {"Ge": 41.0, "Sb": 23.0, "Se": 36.0}, "method": "One cell of this glass, which learned potentials quenched from the melt and DFT then relaxed. One cell's values scatter about the glass's. The melts were cooled under a load, which was chosen to bring six trial glasses near their measured densities. So fast a quench leaves more disorder than a real glass has, and the composition may really crystallise or unmix. VASP then calculated the cells in r²SCAN+rVV10 at one k-point, without spin. A cell counts as relaxed if no force is over 0.15 eV/Å. A learned potential proposes how the ions follow a strain or a field, and directions in which it slides are pinned. That can leave one cell's modulus a fifth too high. The moduli are Voigt's averages, an upper bound. Neighbours are counted within 0.4 Å of the sum of their covalent radii but not across four-membered rings, and their means are over the atoms. The mean bond length averages each kind of bond's median. The formation energy is from the elements' crystals and molecules, whose runs had their own cutoff and k-meshes, with no correction. The electrons' responses are plain r²SCAN's. The spectrum is of independent electrons on a finer mesh, with the empty bands raised by HSE06's shift. Tauc's line is fitted where α is 100,000 to 400,000 per cm. The index is at 1550 nm, from that spectrum alone. The index leaves out the defects' absorption, below the Tauc gap or under 0.25 eV in r²SCAN. A nearly gapless cell's index can be a fifth from the others'.", "check_against_measurements": {"summary": "Against measurements on chalcogenide films and glasses, this method's mean error, and its root-mean-square error in a change, were: density 3% low and 4% (32 cases, and 1 with no value); Young's modulus 14% low and 20% (32 cases); index 7% high and 11% (18 cases); dielectric constant κ 4% high and 24% (8 cases, and 2 with no value); Tauc gap 22% low and 29% (27 cases). Over amorphous materials of all sorts, they were 1% high and 2% for 50 bond lengths, and 1% high and 13% for 53 coordination numbers. Between like materials the Tauc gap did no better than predicting no change. There were too few cases to judge dielectric constant κ. No formation energy or thermal conductivity was compared.", "properties": {"density": {"bar": "met", "least_change_taken_as_resolved": "10%"}, "Young's modulus": {"bar": "missed, with an error in a change of 20%, against a bar of 13% and 44% for predicting no change", "least_change_taken_as_resolved": "22%"}, "refractive index": {"bar": "missed, with an error in a change of 11%, against a bar of 3.5% and 22% for predicting no change", "least_change_taken_as_resolved": "13%"}, "mean bond length": {"bar": "missed, with an error in a change of 2.7% among films, against a bar of 2% and 22% for predicting no change", "least_change_taken_as_resolved": "4%"}, "mean coordination number": {"bar": "missed, with an error in a change of 13% (15% among films), against a bar of 10% and 69% for predicting no change", "least_change_taken_as_resolved": "17%"}}, "failed": {"Tauc gap, between like materials": "an error in a change of 29%, against a bar of 9% and 24% for predicting no change"}}, "atoms_in_the_cell": {"Ge": 42, "Sb": 24, "Se": 37}, "density_g_per_cm3": 5.214, "youngs_modulus_gpa": 33.613, "mean_coordination": 3.068, "mean_bond_length_angstrom": 2.58, "formation_energy_ev_per_atom": -0.028, "bulk_modulus_gpa": 25.745, "shear_modulus_gpa": 13.105, "failures": [], "structure_from_the_learned_potential": {"cubic_cell_side_angstrom": 14.146, "positions_angstrom": {"Ge": [[4.316, 5.866, 3.169], [9.472, 10.286, 10.417], [5.889, 9.049, 4.666], [3.436, 3.296, 0.32], [8.074, 13.458, 5.506], [12.888, 7.801, 2.267], [10.095, 12.967, 2.337], [2.793, 0.613, 11.724], [13.592, 5.904, 8.956], [2.425, 6.466, 11.651], [13.74, 7.979, 4.658], [6.81, 2.798, 8.233], [9.395, 13.163, 7.673], [8.817, 11.489, 4.054], [9.674, 12.518, 14.011], [12.431, 2.261, 1.082], [10.799, 5.468, 13.962], [4.96, 9.801, 8.295], [1.376, 10.53, 11.97], [0.011, 7.533, 0.138], [7.153, 1.337, 0.671], [1.349, 0.567, 3.897], [4.594, 0.988, 5.689], [7.772, 5.218, 4.049], [5.912, 6.164, 1.337], [11.224, 5.944, 2.158], [11.664, 12.262, 7.52], [3.849, 3.447, 2.772], [8.229, 8.176, 9.844], [11.966, 9.466, 13.574], [3.604, 1.311, 9.01], [10.712, 3.07, 13.55], [11.009, 8.923, 7.233], [9.608, 6.363, 10.802], [12.793, 6.204, 12.706], [7.78, 1.445, 4.202], [5.766, 8.372, 10.119], [2.068, 8.415, 13.204], [14.005, 4.238, 5.44], [12.449, 13.889, 2.053], [5.538, 2.991, 11.563], [9.544, 3.932, 10.153]], "Sb": [[5.275, 1.192, 3.166], [0.253, 10.568, 4.943], [13.634, 1.973, 8.864], [4.248, 6.188, 9.607], [9.457, 7.211, 3.713], [5.685, 6.363, 5.34], [13.959, 13.643, 7.321], [0.632, 9.634, 7.667], [11.383, 2.351, 7.075], [0.083, 11.851, 1.685], [11.952, 10.346, 9.37], [0.726, 3.06, 13.935], [11.47, 10.762, 5.308], [8.649, 0.418, 11.46], [2.352, 7.586, 2.693], [8.526, 7.925, 7.244], [6.667, 10.454, 2.563], [7.048, 10.311, 6.691], [1.197, 11.896, 9.348], [0.389, 4.611, 11.496], [3.154, 8.378, 6.977], [12.293, 6.738, 6.491], [7.932, 8.15, 1.385], [5.004, 11.962, 11.575]], "Se": [[1.283, 6.265, 5.142], [8.285, 2.704, 13.023], [3.584, 9.724, 4.748], [8.883, 6.488, 13.062], [6.484, 4.795, 9.857], [4.684, 5.186, 13.537], [13.153, 0.296, 4.323], [9.705, 1.13, 8.732], [2.894, 12.116, 13.065], [2.466, 14.023, 5.898], [10.945, 13.863, 12.518], [11.46, 9.767, 1.868], [0.561, 0.826, 12.614], [8.138, 12.153, 9.611], [1.179, 7.582, 9.774], [10.594, 4.622, 8.039], [13.527, 11.5, 13.163], [11.917, 3.769, 2.953], [4.505, 2.967, 7.054], [2.072, 13.604, 1.954], [5.968, 1.004, 9.906], [3.136, 3.113, 10.663], [9.221, 1.169, 2.231], [9.561, 10.311, 12.945], [4.354, 1.221, 13.641], [3.936, 11.877, 9.109], [0.954, 3.825, 7.659], [5.925, 13.356, 6.586], [8.533, 3.375, 5.376], [7.39, 13.222, 13.578], [11.588, 3.054, 11.332], [3.725, 8.702, 0.744], [7.376, 4.292, 1.872], [1.572, 2.945, 3.595], [1.019, 5.672, 1.339], [5.387, 9.472, 12.188], [11.841, 7.388, 10.805]]}}, "structure_relaxed_by_dft": {"cubic_cell_side_angstrom": 14.149, "positions_angstrom": {"Ge": [[4.39, 5.924, 3.065], [9.502, 10.334, 10.526], [5.925, 9.059, 4.696], [3.415, 3.736, 0.001], [7.916, 13.365, 5.477], [12.97, 7.829, 2.314], [9.963, 12.95, 2.362], [2.82, 0.436, 11.674], [13.611, 5.74, 8.995], [2.395, 6.368, 11.683], [13.827, 7.959, 4.752], [6.746, 2.526, 7.974], [9.313, 13.156, 7.664], [8.681, 11.36, 4.018], [9.673, 12.642, 13.999], [12.315, 2.206, 1.091], [10.817, 5.52, 14.059], [5.152, 9.518, 8.371], [1.33, 10.749, 11.995], [14.143, 7.632, 0.088], [7.144, 1.478, 0.736], [1.261, 0.685, 3.781], [4.465, 0.867, 5.522], [7.811, 5.268, 4.115], [6.09, 6.251, 1.326], [11.284, 5.988, 2.239], [11.533, 12.121, 7.632], [3.885, 3.523, 2.511], [8.295, 8.192, 9.923], [12.025, 9.559, 13.593], [3.552, 1.315, 8.951], [10.682, 3.132, 13.597], [11.074, 8.795, 7.355], [9.606, 6.338, 10.854], [12.803, 6.189, 12.772], [7.654, 1.417, 4.247], [5.876, 8.054, 10.224], [2.015, 8.51, 13.104], [14.047, 4.208, 5.421], [12.309, 13.923, 2.123], [5.527, 2.931, 11.432], [9.398, 3.919, 10.189]], "Sb": [[5.23, 1.211, 3.049], [0.263, 10.594, 5.131], [13.432, 2.04, 8.949], [4.255, 5.911, 9.56], [9.509, 7.278, 3.833], [5.681, 6.401, 5.309], [13.728, 13.614, 7.634], [0.721, 9.737, 7.852], [11.315, 2.412, 7.014], [14.138, 11.894, 1.79], [11.979, 10.249, 9.493], [0.668, 2.704, 14.073], [11.507, 10.619, 5.406], [8.685, 0.588, 11.442], [2.4, 7.658, 2.674], [8.608, 7.779, 7.343], [6.476, 10.501, 2.527], [7.204, 10.165, 6.776], [1.264, 12.101, 9.475], [0.308, 4.421, 11.735], [3.144, 8.303, 7.045], [12.364, 6.644, 6.554], [7.956, 8.278, 1.499], [5.26, 11.614, 11.6]], "Se": [[1.365, 6.205, 5.085], [8.3, 2.834, 13.12], [3.622, 9.74, 4.87], [8.965, 6.657, 13.127], [6.63, 4.705, 9.219], [5.101, 5.525, 13.414], [13.101, 0.339, 4.359], [9.724, 1.141, 8.659], [3.065, 12.243, 12.961], [2.305, 14.027, 5.748], [10.969, 13.915, 12.46], [11.512, 9.796, 1.881], [0.51, 0.756, 12.371], [8.174, 12.247, 9.76], [1.214, 7.427, 9.761], [10.469, 4.642, 8.079], [13.525, 11.691, 13.301], [11.971, 3.772, 2.987], [4.438, 2.84, 6.898], [1.896, 13.741, 1.771], [5.888, 0.875, 9.88], [3.224, 3.306, 10.39], [9.166, 1.19, 2.309], [9.549, 10.381, 13.049], [4.414, 1.445, 13.371], [4.185, 11.526, 9.242], [0.929, 3.714, 7.675], [5.721, 13.225, 6.484], [8.468, 3.353, 5.412], [7.409, 13.419, 13.564], [11.604, 3.165, 11.383], [3.409, 9.207, 0.779], [7.535, 4.377, 1.921], [1.626, 3.052, 3.513], [1.271, 5.811, 1.119], [5.315, 9.112, 12.287], [11.875, 7.255, 10.779]]}}, "run_times": ["melt and quench on a learned NEP in LAMMPS, and an anneal on PET-MAD-S 1.6, 6 runs (97 to 103 atoms): 1,204 to 1,684 s each on 4 vCPUs (AMD EPYC).", "r²SCAN+rVV10 relaxation in VASP, 6 runs (97 to 103 atoms): 343 to 2,167 s each on 16 vCPUs (AMD EPYC, Intel Xeon).", "a step, with no result, 4 runs: 67 to 3,728 s each on 16 vCPUs (AMD EPYC, Intel Xeon).", "r²SCAN+rVV10 elastic constants in VASP, 6 runs (97 to 103 atoms): 738 to 2,033 s each on 16 vCPUs (AMD EPYC).", "HSE06 levels in VASP, 4 runs (97 to 103 atoms): 104 to 327 s each on 16 vCPUs (AMD EPYC, Intel Xeon).", "r²SCAN optical spectrum in VASP, 4 runs (97 to 103 atoms): 538 to 760 s each on 16 vCPUs (AMD EPYC)."]}